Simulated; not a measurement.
{"formula": "V5Mn4P4", "space_group": "I4/m", "property": "relaxed structure and formation energy", "method": {"name": "r²SCAN", "program": "dft", "known_error": "On magnetic metals in our tests, it missed measured formation enthalpies by 0.08 eV per atom and volumes by 2% on average. Its competing phases and elements may have used any of our builds. Put on one zero, their energies agreed within 0.13 meV per atom in nine of ten, but about one magnetic run in fifty ended in another state."}, "notes": ["A learned potential took the relaxation's first steps, and DFT finished it. No distortion of lower symmetry was looked for, except any that an order of spins or orbitals brings, so the crystal may be unstable against one.", "The hull is built from a list of measured and predicted phases of these elements, in the same method. Most of those were relaxed by a learned potential and then loosely by DFT, which in a few left the potential's cell as it was.", "In our tests the cohesive energies of 22 transition metals missed by 0.4 eV per atom on average, and a compound carries its elements' errors in proportion.", "The states at the Fermi level are averaged over about 0.1 eV.", "A label such as V1 counts that element's sites, in the structure's order.", "The formation energy is relative to bcc V, antiferromagnetic δ-Mn (lower in r²SCAN than its usual form) and black P (measured enthalpies usually start from red P or else from white P, which lies higher).", "Our list of phases has no other structure of this formula, so none was compared.", "r²SCAN can give a metal moments that are too large, or that the real one lacks, and can choose the wrong order."], "caution": "Some of these results are doubtful; see the notes after them.", "structure": {"cell": {"a": 9.659, "c": 3.389}, "sites": [["V", "2a", 0, 0, 0], ["V", "8h", 0.3056, 0.3798, 0], ["Mn", "8h", 0.1039, 0.5869, 0], ["P", "8h", 0.0645, 0.2416, 0]], "relaxed_in": "r²SCAN", "before_relaxation": {"source": "a guess, made by putting other elements into a known structure and scaling its cell", "space_group": "I4/m", "cell": {"a": 9.605, "c": 3.401}, "sites": [["V", "2a", 0, 0, 0], ["V", "8h", 0.3053, 0.3688, 0], ["Mn", "8h", 0.1107, 0.5868, 0], ["P", "8h", 0.0551, 0.2598, 0]]}}, "values": {"formation_energy_eV_per_atom": -0.674, "energy_above_hull_meV_per_atom": 52, "cohesive_energy_eV_per_atom": 4.51, "band_gap_eV": 0.0, "states_at_fermi_level_per_eV_per_atom": 0.68, "unenhanced_sommerfeld_coefficient_mJ_per_K2_per_mol_of_atoms": 1.6, "density_g_per_cm3": 6.28, "volume_Å3_per_atom": 12.16, "magnetic_order": "antiferromagnetic", "kind_of_order_is_decided_in_this_method": true, "net_moment_μB_per_formula_unit": 0.0, "dimensions_of_bonding": 3, "is_polar": false, "nearest_neighbours_Å": {"Mn–P": 2.27, "V–P": 2.41}, "neighbours": {"V1": "4 P at 2.42 Å and 8 V at 2.78 Å", "V2": "5 P (2 at 2.41, 2 at 2.50 and 1 at 2.68 Å), 4 Mn (2 at 2.71, 1 at 2.79 and 1 at 2.86 Å) and 6 V (2 at 2.78, 2 at 3.12 and 2 at 3.21 Å)", "Mn": "3 P (2 at 2.27 and 1 at 2.32 Å), 5 Mn (4 at 2.51 and 1 at 2.62 Å) and 4 V (2 at 2.71, 1 at 2.79 and 1 at 2.86 Å)", "P": "3 Mn (2 at 2.27 and 1 at 2.32 Å) and 6 V at 2.41 to 2.68 Å"}, "lowest_mixture_of_other_formulas": [{"formula": "VMnP", "space_group": "Pnma", "share_of_atoms": 0.808, "formation_energy_eV_per_atom": -0.753, "structure_is_by_analogy": true}, {"formula": "V2P", "space_group": "Pnma", "share_of_atoms": 0.115, "formation_energy_eV_per_atom": -0.871, "structure_is_from": "the Materials Project"}, {"formula": "VMn", "space_group": "Pm-3m", "share_of_atoms": 0.077, "formation_energy_eV_per_atom": -0.224, "structure_is_from": "the Materials Project"}], "energy_above_that_mixture_meV_per_atom": 52}, "notes_on_the_results": {"notes": ["Through its 4 P, V1 shares edges with 8 V, and corners with 4 V (V–P–V 135°) and 12 Mn. Through its 5 P, V2 shares edges with 8 V and 4 Mn, and corners with 9 V (V–P–V 135 to 139°) and 7 Mn. Through its 3 P, Mn shares edges with 4 V, and corners with 10 V and 6 Mn (Mn–P–Mn 66 to 97°).", "In its magnetic order, a distortion strains the crystal by up to 0.3% and shifts atoms by up to 0.02 Å, which is averaged out in the structure that is given."]}, "run_times": {"relaxation_and_ground_state": ["The learned potential PET-OMat, first guess at the structure, which DFT may not use (13 atoms): 7 s on 4 vCPUs (AMD EPYC).", "r²SCAN single point, 4 runs (13 atoms): from 10 s (192 k-points, light settings) to 19 s (192 k-points, spin-polarised, light settings) on 4 vCPUs (AMD EPYC), summing to 62 s.", "r²SCAN single point, 24 runs (spin-polarised): from 8 s (13 atoms, 192 k-points, light settings) to 2.1 min (26 atoms, 96 k-points, light settings) on 16 vCPUs (AMD EPYC), summing to 13 min.", "r²SCAN relaxation, 7 runs: from 15 s (13 atoms, 324 k-points, 8 steps) to 88 s (26 atoms, 324 k-points, spin-polarised, 3 steps) on 16 vCPUs (AMD EPYC), summing to 6.7 min.", "r²SCAN single point, 3 runs (13 atoms, spin-polarised, light settings): from 56 s (180 k-points) to 60 s (192 k-points) on 4 vCPUs (AMD EPYC), summing to 2.9 min.", "r²SCAN single point with band energies (26 atoms, 324 k-points, bands at 218 k-points, spin-polarised): 2.3 min on 16 vCPUs (AMD EPYC).", "Together these used 6.0 vCPU-hours."]}}